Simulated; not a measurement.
{"formula": "SrAl2Si2O8", "space_group": "C2/c", "property": "dielectric response", "method": {"name": "r²SCAN perturbation theory, at 0 K", "program": "dft", "known_error": "In our tests against measurements, in r²SCAN, electronic permittivities of main-group and closed-shell compounds were typically 4% too high (65 crystals), and static ones under 20 were 4% off (85, mostly measured at room temperature)."}, "notes": ["The indices and the reflectance, at normal incidence, hold well below the gap and above the vibrations, and the polarisability is by Clausius and Mossotti's relation. A single permittivity is a mean over directions, and the single index and the reflectance follow from the mean electronic permittivity. The principal indices are listed lowest first, and the birefringence is their spread.", "Tensors have x along a and y in the plane of a and b, and a Born tensor is that of the atom at its site's listed position, with a row for each direction of the field. An element's sites are numbered in the structure's order.", "The listed frequencies are harmonic, at Γ and transverse, with each degenerate set given once. Stability away from Γ wasn't calculated.", "The remaining notes are on the crystal's structure and ground state.", "A real form can lie above another if it is made at high pressure or temperature. DFT can also misrank two forms, as r²SCAN puts rutile above anatase, and hcp Co above bcc.", "The gap in r²SCAN is typically 20 to 30% too narrow, by our tests."], "structure": {"cell": {"a": 13.088, "b": 13, "c": 8.405, "beta": 99.95}, "sites": [["Sr", "8f", 0.1847, 0.2473, 0.202], ["Al", "8f", 0.0799, 0.3704, 0.5231], ["Al", "8f", 0.1332, 0.0728, 0.8863], ["Si", "8f", 0.0786, 0.1371, 0.5126], ["Si", "8f", 0.1416, 0.4237, 0.8992], ["O", "8f", 0.0461, 0.1319, 0.9948], ["O", "8f", 0.0545, 0.3742, 0.9923], ["O", "8f", 0.1078, 0.25, 0.4473], ["O", "8f", 0.1196, 0.0593, 0.3876], ["O", "8f", 0.1318, 0.4532, 0.3952], ["O", "8f", 0.1386, 0.1242, 0.6969], ["O", "8f", 0.1437, 0.3754, 0.7224], ["O", "8f", 0.2498, 0.3785, 0.0042]], "relaxed_in": "r²SCAN", "starting_structure": "a calculated one from the Materials Project"}, "values": {"static_permittivity": 7.26, "electronic_permittivity": 2.51, "ionic_permittivity": 4.75, "refractive_index": 1.58, "principal_refractive_indices": [1.577, 1.583, 1.588], "birefringence": 0.011, "reflectance_below_the_gap": 0.051, "electronic_polarisability_Å3_per_formula_unit": 14.0, "static_permittivity_tensor": [[8.36, 0, 1.9], [0, 6.91, 0], [1.9, 0, 6.51]], "electronic_permittivity_tensor": [[2.5, 0, -0.02], [0, 2.51, 0], [-0.02, 0, 2.51]], "born_charges_e": [{"site": "Sr", "mean": 2.49, "tensor": [[2.46, 0.03, -0.09], [0.01, 2.43, -0.03], [-0.1, -0.02, 2.58]]}, {"site": "Al1", "mean": 2.67, "tensor": [[2.63, 0.05, -0.03], [0.06, 2.79, -0.1], [-0.02, -0.04, 2.59]]}, {"site": "Al2", "mean": 2.65, "tensor": [[2.68, 0.12, 0.01], [0.09, 2.6, -0.04], [-0.02, -0.18, 2.68]]}, {"site": "Si1", "mean": 3.05, "tensor": [[3.0, 0.02, -0.09], [-0.02, 3.08, 0.08], [-0.05, 0.02, 3.07]]}, {"site": "Si2", "mean": 3.0, "tensor": [[3.05, -0.17, -0.02], [-0.15, 2.97, 0.02], [-0.03, 0.19, 2.99]]}, {"site": "O1", "mean": -1.74, "tensor": [[-2.45, 0.14, 0.1], [0.16, -1.4, -0.2], [0.06, -0.18, -1.36]]}, {"site": "O2", "mean": -1.72, "tensor": [[-2.35, -0.21, 0.19], [-0.2, -1.46, 0.22], [0.15, 0.21, -1.36]]}, {"site": "O3", "mean": -1.79, "tensor": [[-1.4, -0.1, 0.33], [-0.1, -2.34, 0.07], [0.32, 0.06, -1.62]]}, {"site": "O4", "mean": -1.68, "tensor": [[-1.35, 0.25, 0.26], [0.27, -2.18, -0.35], [0.27, -0.34, -1.52]]}, {"site": "O5", "mean": -1.67, "tensor": [[-1.32, -0.25, 0.19], [-0.25, -2.33, 0.24], [0.18, 0.23, -1.35]]}, {"site": "O6", "mean": -1.74, "tensor": [[-1.4, -0.12, -0.24], [-0.11, -1.31, 0.24], [-0.22, 0.25, -2.52]]}, {"site": "O7", "mean": -1.73, "tensor": [[-1.39, 0.17, -0.13], [0.18, -1.35, -0.27], [-0.1, -0.31, -2.45]]}, {"site": "O8", "mean": -1.8, "tensor": [[-2.17, 0.09, -0.49], [0.09, -1.49, 0.07], [-0.45, 0.06, -1.73]]}], "infrared_active_frequencies_cm-1": [32, 82, 85, 85, 91, 118, 118, 124, 135, 145, 152, 157, 170, 176, 183, 203, 207, 214, 224, 229, 250, 263, 270, 292, 298, 301, 329, 329, 341, 348, 366, 374, 380, 386, 386, 396, 406, 423, 449, 457, 457, 471, 475, 511, 533, 535, 557, 565, 601, 618, 624, 673, 686, 687, 700, 725, 727, 754, 759, 935, 944, 946, 953, 992, 1011, 1013, 1015, 1021, 1030, 1034, 1039, 1064, 1076, 1084, 1094], "permittivity_that_each_adds": [0.31, 0.0, 1.31, 0.07, 0.16, 0.27, 0.26, 0.01, 0.0, 0.01, 0.34, 0.04, 0.0, 0.12, 0.0, 0.02, 0.0, 0.0, 0.0, 0.04, 0.01, 0.0, 0.01, 0.07, 0.0, 0.04, 0.01, 0.01, 0.05, 0.07, 0.07, 0.22, 0.0, 0.07, 0.08, 0.01, 0.01, 0.0, 0.01, 0.0, 0.02, 0.0, 0.03, 0.03, 0.01, 0.05, 0.19, 0.0, 0.06, 0.03, 0.0, 0.01, 0.02, 0.01, 0.0, 0.01, 0.01, 0.02, 0.0, 0.17, 0.13, 0.0, 0.01, 0.0, 0.01, 0.0, 0.08, 0.01, 0.0, 0.02, 0.02, 0.03, 0.01, 0.0, 0.01], "other_optical_frequencies_cm-1": [59, 61, 77, 78, 79, 86, 100, 112, 118, 128, 134, 138, 146, 149, 158, 162, 174, 181, 201, 201, 220, 225, 244, 249, 250, 253, 269, 290, 298, 310, 323, 326, 359, 362, 362, 384, 394, 397, 404, 407, 425, 440, 460, 462, 476, 504, 507, 530, 533, 548, 585, 603, 615, 649, 692, 700, 703, 722, 733, 737, 763, 778, 936, 937, 948, 977, 992, 998, 1000, 1012, 1012, 1016, 1026, 1033, 1038, 1059, 1078, 1102], "highest_polar_longitudinal_frequency_cm-1": 1139}, "measured": ["Measured: refractive index 1.5871 (at 589 nm, greatest principal value, immersion).", "Measured: refractive index 1.5741 (at 589 nm, least principal value, immersion)."], "ground_state": {"method": "r²SCAN", "program": "dft", "energy_above_hull_meV_per_atom": 9, "magnetic_order": "none"}, "notes_on_the_results": {"notes": ["Of the 4.75 that the ions add to the mean permittivity, 1.31 comes from the vibration at 85 cm⁻¹ (kinetic energy 66% Sr and 22% O). The lowest vibration that adds 0.1 or more is at 32 cm⁻¹ (50% Sr and 32% O), and adds 0.31. The polar vibrations' mean frequency, weighted by what each adds and taken over inverse squares, is 91 cm⁻¹.", "The lowest optical vibration's kinetic energy is 50% Sr and 32% O, and the highest one's 68% O and 32% Si.", "The structure's symmetry forbids piezoelectricity.", "The remaining notes are on the crystal's structure and ground state.", "The crystal lies 9 meV per atom above another structure of this formula, one from OQMD in space group P2_1/c."]}, "run_times": {"this_property": ["r²SCAN DFPT Γ-point phonons, permittivity and Born charges with their ground state (52 atoms, 18 k-points, further k-points of its own for the field's response): 3.2 min on 16 vCPUs (AMD EPYC)."]}}